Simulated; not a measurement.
{"property": "capture of carriers at a defect's level", "host": "α-quartz SiO₂", "formula": "SiO2", "space_group": "P3_221", "defect": "a vacancy of O", "symbol": "v_O", "level": "(+1/0)", "method": "Every value is calculated by DFT, and not measured, in our plane-wave PAW DFT code. Each is under its method's name: the screened hybrid HSE06; DD-r²SCAN, which is r²SCAN with a share of 1/ε∞ = 0.417 of unscreened exact exchange; the middle-range hybrid HISS; or plain r²SCAN, whose gap is too narrow. The cell has 144 sites, on r²SCAN's lattice, with one mean-value k-point and smooth cutoffs centred on 510 eV (HSE06 and HISS) and 540 eV (DD-r²SCAN and r²SCAN). Each charge's start came from a search of many sites, shapes and spins in r²SCAN and HSE06, on an earlier build. HSE06 relaxed those starts. To find two states that a downhill path joins, one charge's structure is then given the other charge and relaxed. Each method relaxed both states at those spins, and followed each along the line through the minima, with closed shells kept unpolarised. Lower electronic states were searched for at both minima's structures, and not at the other points. The points take a looser SCF tolerance than the default, which moved a test's energy by under 0.2 meV. Where the carrier leaves its orbital on the defect, the difference of the two curves is extended as a straight line. Levels have Kumagai and Oba's correction (Phys. Rev. B 89, 195205), and count from that method's own band edges. The ions beyond the cell are added, as a second vibration that a point charge displaces, to the relaxation energies, Huang–Rhys factors, light, barriers and cross-sections. Cross-sections follow Alkauskas, Yan and Van de Walle (Phys. Rev. B 90, 075202), on each method's anharmonic curves. All take HSE06's electron–phonon coupling with the bands within 26 meV of the edge, uncorrected for the cell's charge, and a point charge's Sommerfeld factor at HSE06's harmonic mean mass. That analysis is by our own code. There is no spin–orbit coupling, dispersion term, vibrational entropy or narrowing of the gap by vibrations.", "lab_check": {"result": "This kind missed most of the marks that were set before it was compared with measurements. Only its levels passed. The figures are HSE06's, mostly for Si, Ge and GaN, and no gate oxide or silicon nitride was checked.", "levels": "Passed in HSE06 and DD-r²SCAN, and missed in the other two. 55 of 57 were found, and missed by 0.13 eV on average (10% of the gap), and by up to 0.67. DD-r²SCAN's missed by 0.13, HISS's by 0.18 and r²SCAN's by 0.28. Differences within a host missed by 0.14 eV, which is 90% of their mean size, though those over 0.2 eV had the right sign in 93% of pairs. The only three in oxides (Ga₂O₃ and ZnO) were all about 0.4 eV too shallow (34 to 71% of their depth). HSE06's gaps of GaN and AlN are 8% too narrow, and the other hybrids' 5 to 16% too wide. Oxides' gaps may be further off.", "relaxation_energies": "Missed. 20 were too large by 0.17 eV on average (53% of the measured mean), as an offset and not a factor, and the other hybrids' were larger still. In GaN about 0.07 eV of that comes from how the measured ones are defined. Changes within a host were good to 28%, and those over 0.1 eV had the right sign in 96% of pairs. Ten phonon energies were 37% too low, largely as they leave out the ions beyond the cell.", "light": "Missed. All 16 energies were too low, by 0.45 eV on average (17%; DD-r²SCAN's missed by 12% and HISS's by 11%) and by up to 1.3 in ZnO, though changes over 0.2 eV within a host all had the right sign. Ten widths in GaN were within 11% on average, but their order was unreliable.", "cross_sections": "Missed badly. 30 of 44 got a value. The 16 that release under three times their relaxation energy were off by a median factor of 10, and by up to 10⁵. The other 14 were off by a median factor of about 6,000, and by up to 10¹⁰ or more, nearly all too low, as were all 7 at attractive centres.", "barriers": "Missed. The cross-sections' own had a value for only 11, which missed by 0.02 eV on average, or as much as their size. Of the 16 classical barriers on the curves, 8 were under 0.1 eV, and the rest were 0.12 to 2.3 eV. So a high barrier or a small cross-section here doesn't show that the real capture is slow."}, "known_error": "A random sample, of 69 levels of 25 defects, was repeated in HSE06 in a cell about twice as large, at one k-point. In gaps over 2 eV the levels moved by 0.3% of the gap on average, the relaxation energies by 1.5% of their mean and the barriers by 5% of theirs. In narrower gaps those were 1.3%, 7% and 27%, the last mostly in a few cases. Cross-sections typically moved under twofold, but at worst by over 10⁵ (in Ge). By the later, fuller set of those repeats, about one in nine distances between the minima, and one in seven Huang–Rhys factors, moved by 10% or more. Searching 26 crossings in all coordinates changed their barriers by about 20% of their mean, and lowered 5 by over 0.1 eV. In a small cell, VASP's HSE06 repeated 172 sums of the two relaxation energies to 0.3% of their mean in the wider gaps, and to 0.5% in the narrower. In one more it ended in another electronic state, and was 55% higher. A barrier that rests on an extended curve is rough. Searching 61 defects again, with three times the random moves, found a lower state at 7 of their 183 stable charges (4%).", "definitions": "Q is the mass-weighted distance along the straight line from the higher charge's minimum (x = 0) to the lower's (x = 1). A charge's relaxation energy is its energy at the other's structure above its own minimum. Its phonon energy is from the cell's curvature along Q about that minimum, and its Huang–Rhys factor counts the phonons in its relaxation. A barrier on the curves is the least classical energy at which the two states meet, with the carrier at its band's edge. Tunnelling or a crossing off the line can make a real activation energy far lower, and a repulsive centre's field adds to it. Marcus's is (released − λ)²/4λ, for the mean relaxation energy λ, where the two are within twofold. A capture is inverted if it releases more than the final charge's relaxation energy. Light's energies are vertical ones, between the level and that band's edge. They're given where they lie in the gap and both charges keep the carrier on the defect, and don't show that it glows. A width is at half height, for a Gaussian. It takes one vibration along the line for all those in the cell, and so is narrower than they would give wherever soft and stiff ones both take part. A cross-section is for direct capture by many phonons alone, into one final structure, and is the coefficient over √(3kT/m), with the density-of-states mass. It leaves out capture through excited or hydrogen-like states, other vibrations, Auger capture and light, so a real one can be far larger. The carrier is taken to be in its band, though many oxides trap holes by themselves. A host's atom between the sites, with an empty site beside it, has sometimes just swung aside by about 1 Å, with its bonds whole. A small v is a vacancy.", "notes_with_values_in_HSE06_unless_they_name_another_method": ["Some of these results are doubtful; see the notes after them."], "band_gap_eV": {"HSE06": 7.82, "DD-r²SCAN": 10.58, "HISS": 8.97, "r²SCAN": 6.61}, "level_above_valence_band_eV": {"HSE06": 4.95, "DD-r²SCAN": 6.91, "HISS": 5.82, "r²SCAN": 4.13}, "distance_between_the_minima_u½Å": {"HSE06": 2.33, "DD-r²SCAN": 2.34, "HISS": 2.38, "r²SCAN": 2.36}, "longest_move_of_an_atom_Å": {"HSE06": 0.34, "DD-r²SCAN": 0.33, "HISS": 0.34, "r²SCAN": 0.34}, "part_of_each_relaxation_energy_from_ions_beyond_the_cell_eV": 0.33, "states": [{"charge": 1, "net_spin_μB": 1, "structure_in_HSE06": "One Si lies between the sites, with 4 O at 1.58 to 1.82 Å. A 2-fold site of O is empty, 3.02 Å from the Si. A 4-fold site of Si is empty, 1.41 Å from the Si. The two empty sites are 1.62 Å apart.", "relaxation_energy_eV": {"HSE06": 1.56, "DD-r²SCAN": 1.61, "HISS": 1.62, "r²SCAN": 1.51}, "phonon_energy_meV": {"HSE06": 43, "DD-r²SCAN": 43, "HISS": 43, "r²SCAN": 41}, "Huang_Rhys_factor": {"HSE06": 32.0, "DD-r²SCAN": 32.0, "HISS": 33.0, "r²SCAN": 31.0}}, {"charge": 0, "net_spin_μB": 0, "structure_in_HSE06": "One Si lies between the sites, with 4 O at 1.57 to 1.87 Å. A 2-fold site of O is empty, 2.97 Å from the Si. A 4-fold site of Si is empty, 1.36 Å from the Si. The two empty sites are 1.62 Å apart.", "relaxation_energy_eV": {"HSE06": 1.53, "DD-r²SCAN": 1.59, "HISS": 1.61, "r²SCAN": 1.44}, "phonon_energy_meV": {"HSE06": 44, "DD-r²SCAN": 45, "HISS": 44, "r²SCAN": 42}, "Huang_Rhys_factor": {"HSE06": 30.0, "DD-r²SCAN": 31.0, "HISS": 31.0, "r²SCAN": 29.0}}], "electron_capture": {"reaction": "v_O(+1) + e⁻ → v_O(0)", "centre": "attractive", "energy_released_eV": {"HSE06": 2.87, "DD-r²SCAN": 3.67, "HISS": 3.15, "r²SCAN": 2.47}, "barrier_rests_on_an_extended_curve_in": "r²SCAN", "Marcus's_barrier_eV": {"HSE06": 0.28, "DD-r²SCAN": 0.67, "HISS": 0.36, "r²SCAN": 0.17}, "emitted_light_eV": {"HSE06": 1.34, "DD-r²SCAN": 2.08, "HISS": 1.54, "r²SCAN": 1.04}, "its_width_at_0_K_eV": {"HSE06": 0.69, "DD-r²SCAN": 0.71, "HISS": 0.71, "r²SCAN": 0.66}, "absorbed_light_that_frees_the_carrier_eV": {"HSE06": 4.43, "DD-r²SCAN": 5.28, "HISS": 4.77, "r²SCAN": 3.99}, "doubts_on_the_cross_section": "An attractive centre often captures much faster through its hydrogen-like states.", "direct_multiphonon_cross_section_at_300_K_cm²": {"HSE06": 2.3e-15, "DD-r²SCAN": 1.6e-18, "HISS": 5.8e-16, "r²SCAN": 2.2e-14}, "its_range_among_the_hybrids_in_decades": 3.2, "in_HSE06": {"coupling_eV_per_u½Å": 0.11, "coupling_taken_at": "v_O(0)", "Sommerfeld_factor_at_300_K": 25.0, "coefficient_at_300_K_cm³_per_s": 3.9e-08, "cross_section_cm²": {"150 K": 2.1e-15, "450 K": 3.9e-15}, "its_activation_energy_near_300_K_eV": 0.02}}, "hole_capture": {"reaction": "v_O(0) + h⁺ → v_O(+1)", "centre": "neutral", "energy_released_eV": {"HSE06": 4.95, "DD-r²SCAN": 6.91, "HISS": 5.82, "r²SCAN": 4.13}, "barrier_rests_on_an_extended_curve_in": "HSE06", "barrier_on_the_curves_eV": {"DD-r²SCAN": "over 2.5", "HISS": "over 2.5"}, "Marcus's_barrier_eV": {"HSE06": 1.88, "DD-r²SCAN": "over 2.5", "HISS": "over 2.5", "r²SCAN": 1.2}, "emitted_light_eV": {"HSE06": 3.39, "DD-r²SCAN": 5.3, "HISS": 4.2, "r²SCAN": 2.62}, "its_width_at_0_K_eV": {"HSE06": 0.72, "DD-r²SCAN": 0.74, "HISS": 0.74, "r²SCAN": 0.71}, "absorbed_light_that_frees_the_carrier_eV": {"HSE06": 6.48, "DD-r²SCAN": 8.5, "HISS": 7.43, "r²SCAN": 5.57}, "doubts_on_the_cross_section": "In HSE06 the capture releases over three times its relaxation energy, where one vibration gives far too little, and other routes usually take over.", "direct_multiphonon_cross_section_at_300_K_cm²": {"HSE06": "under 1e-24", "DD-r²SCAN": "under 1e-24", "HISS": "under 1e-24", "r²SCAN": 1.3e-24}, "in_HSE06": {"coupling_eV_per_u½Å": 0.0073, "coupling_taken_at": "v_O(+1)", "Sommerfeld_factor_at_300_K": 1.0}}, "agreement_between_methods": {"the_level_lies": {"in the gap's upper half": "HSE06, DD-r²SCAN, HISS and r²SCAN"}, "the_lower_barrier_on_the_curves_is": {"the electron's": "HSE06, DD-r²SCAN, HISS and r²SCAN"}, "the_electron's_capture_is": {"inverted": "HSE06, DD-r²SCAN, HISS and r²SCAN"}, "the_hole's_capture_is": {"inverted": "HSE06, DD-r²SCAN, HISS and r²SCAN"}, "range_of_λ_among_the_hybrids_as_percent_of_its_mean": 4}, "atoms_in_HSE06": {"orbital_that_takes_the_carrier": "By Löwdin's projections at x = 0.5 and one k-point, which can make like atoms differ, it has 73% on Si2 (mostly p) and 7% on O6 (mostly p), and 1% on the half of the atoms that is furthest from the defect.", "bonds_and_near_distances_that_change_most_Å_from_+1_to_0": ["Si1–Si2 4.452 → 4.096", "Si2–O6 1.622 → 1.735", "Si2–O7 1.617 → 1.723", "O5–Si2 1.624 → 1.720", "Si1–O4 1.819 → 1.866", "Si3–O5 1.613 → 1.577", "Si4–O7 1.608 → 1.575"], "shortest_distances_between_a_vacancy's_neighbours_Å": ["Si–Si 4.45 → 4.10 (3.06 in the perfect crystal)"], "columns": "atom | place at x = 0, in Å from the defect's middle | move to x = 1, in Å | moments at x = 0 and 1, in μB | Bader charges likewise", "nearest_atoms": ["Si1 | -0.88 0.63 -1.00 | 0.04 -0.03 0.02 | 0.01 0.00 | 3.33 3.32", "O1 | -1.24 1.27 0.40 | 0.00 0.02 -0.01 | 0.00 0.00 | -1.68 -1.68", "O2 | -1.27 -0.90 -1.08 | -0.03 0.00 -0.02 | 0.00 0.00 | -1.67 -1.67", "O3 | 0.64 0.82 -1.46 | 0.01 -0.01 -0.03 | 0.00 0.00 | -1.67 -1.67", "Si2 | 1.45 -2.01 1.73 | -0.10 0.30 -0.13 | 0.69 0.00 | 2.55 1.81", "O4 | -1.81 1.61 -2.22 | 0.01 0.00 0.00 | 0.00 0.00 | -1.70 -1.69", "O5 | 1.50 -3.07 0.50 | -0.03 0.04 0.00 | 0.07 0.00 | -1.68 -1.69", "O6 | 0.39 -2.51 2.84 | 0.06 -0.01 -0.01 | 0.08 0.00 | -1.67 -1.68", "O7 | 2.91 -1.97 2.43 | -0.02 0.04 -0.08 | 0.06 0.00 | -1.68 -1.69", "Si3 | 2.46 -4.22 -0.09 | -0.04 0.06 0.04 | 0.01 0.00 | 3.35 3.34", "Si4 | 3.92 -2.43 3.59 | -0.08 0.03 -0.08 | 0.01 0.00 | 3.35 3.34"]}, "curves_in_HSE06": {"columns": "x | Q in u½Å | the cell's energy in eV above its own minimum, of v_O(+1) | of v_O(0). Brackets mark a point that the curve leaves out, as one charge's electrons are changing their state there or before it, and a dash one that wasn't obtained.", "points": ["-1.63 | -3.80 | 2.532 | (5.224)", "-1.15 | -2.69 | 1.374 | (4.167)", "-0.73 | -1.70 | 0.582 | 3.066", "-0.34 | -0.79 | 0.132 | 2.024", "0.00 | 0.00 | 0.000 | 1.194", "0.25 | 0.58 | 0.075 | 0.691", "0.50 | 1.16 | 0.303 | 0.313", "0.75 | 1.75 | 0.690 | 0.079", "1.00 | 2.33 | 1.233 | 0.000", "1.33 | 3.11 | 2.188 | 0.141", "1.69 | 3.93 | 3.469 | 0.594", "2.07 | 4.81 | 5.055 | 1.386", "2.48 | 5.77 | (6.937) | 2.578"]}, "host_crystal": {"primitive_cell_Å": ["4.9192 0.0000 0.0000", "-2.4596 4.2602 0.0000", "0.0000 0.0000 5.4160"], "supercell_matrix": [[-2, 1, 0], [-2, -3, 0], [2, 1, 2]], "nearest_image_Å": 13, "means_over_directions_in_r²SCAN": {"optical_permittivity": 2.4, "static_permittivity": 4.5, "mean_longitudinal_optical_phonon_meV": 124}, "masses_of_one_band_and_valley_in_HSE06": {"electron": {"density_of_states": 0.49, "harmonic_mean": 0.49}, "hole": {"density_of_states": 4.2, "harmonic_mean": 3.0}}}, "notes_on_the_results": {"notes_with_values_in_HSE06_unless_they_name_another_method": ["v_O(+1) is never the lowest charge (a negative U), by at least 0.81 eV: +2 and 0 are equal at 2.48 eV from the valence band's edge.", "This v_O(0) lies 3.29 eV above the lowest that was found at that charge, and so is metastable. The level between the two charges' lowest states is at 1.66 eV from the valence band's edge.", "A level that involves a strongly relaxed state can depend on the cell. "]}, "run_times": ["HSE06 relaxation and search for lower electronic states in our DFT code, 4 runs (143 atoms): 18 to 35 s each on one H200.", "HSE06 in our DFT code: both charges' relaxations, the points of both curves, and the searches for lower electronic states (143 atoms): 109 s on one H200.", "HSE06 relaxation of the perfect supercell, and band edges in the primitive cell, in our DFT code (144 atoms): 15 s on one H200.", "HSE06 electron–phonon couplings with the band edges in our DFT code (143 atoms): 100 s on one H200.", "DD-r²SCAN in our DFT code: both charges' relaxations, the points of both curves, and the searches for lower electronic states (143 atoms): 196 s on one H200.", "DD-r²SCAN relaxation of the perfect supercell, and band edges in the primitive cell, in our DFT code (144 atoms): 14 s on one H200.", "HISS in our DFT code: both charges' relaxations, the points of both curves, and the searches for lower electronic states (143 atoms): 159 s on one H200.", "HISS relaxation of the perfect supercell, and band edges in the primitive cell, in our DFT code (144 atoms): 24 s on one H200.", "r²SCAN in our DFT code: both charges' relaxations, the points of both curves, and the searches for lower electronic states (143 atoms): 271 s on 32 vCPUs (AMD EPYC).", "r²SCAN relaxation of the perfect supercell, and band edges in the primitive cell, in our DFT code (144 atoms): 10 s on 32 vCPUs (AMD EPYC)."]}